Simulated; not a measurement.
{"formula": "SrMnF4", "space_group": "I4_1/a", "property": "magnetocrystalline anisotropy and orbital moments", "method": {"name": "r²SCAN with spin–orbit coupling, in the projected form, by second variation", "program": "dft", "known_error": "On insulators with first-row d³ or high-spin d⁵ ions in our tests, it missed the measured anisotropy by up to 0.35 meV per magnetic atom. On eight of those in the DFT code, second variation missed by up to 0.13 meV, which was half of that crystal's measured value, and gave the wrong sign for one with a tiny anisotropy. r²SCAN has no unique form for spins that can tilt. On 60 random magnets with small cells, in the DFT code but with older PAW data and coarser k-meshes, the spin–orbit part in its multicollinear form, which we trust less, differed from the projected form's by a median of 21%, and had the other sign for 6. In the projected form, second variation came within 10% of self-consistent runs for 56 of the 58 of those that had both."}, "notes": ["In the calculated order, spins are opposed in all of the Mn–Mn pairs at 3.99 Å and in none at 5.55 Å. The real crystal's pattern can be another.", "The anisotropy is for 0 K, and includes the dipolar energy.", "The remaining notes are on the crystal's structure and ground state.", "In our tests on five chlorides and bromides, the gap in r²SCAN with a U was up to 1.5 eV too narrow. We have tested no fluoride, whose gap may be several eV too narrow.", "r²SCAN+U can choose the wrong magnetic order, or give one to a crystal that really has none."], "caution": "Some of these results are doubtful; see the notes after them.", "values": {"anisotropy_constant_MJ_per_m3": -0.067, "anisotropy_energy_meV_per_magnetic_atom": -0.037, "easy_plane_at_right_angles_to": "c", "direction_is_clear_of_the_known_error": false}, "structure": {"origin_choice": 2, "cell": {"a": 5.546, "c": 11.447}, "sites": [["Sr", "4a", 0, 0.25, 0.125], ["Mn", "4b", 0, 0.25, 0.625], ["F", "16f", 0.1912, 0.004, 0.7203]], "relaxed_in": "r²SCAN+U (U = 1.7 eV on Mn)", "starting_structure": "a calculated one from the Alexandria database"}, "ground_state": {"method": "r²SCAN+U", "program": "dft", "energy_above_hull_meV_per_atom": 30, "magnetic_order": "antiferromagnetic"}, "notes_on_the_results": {"notes": ["Spin–orbit coupling is added to the collinear state by second variation. In r²SCAN the spin moments within atomic spheres are Mn ±4.16, F ±0.04 μB. This calculation leaves out the U, so its moments and gap differ from the ground state's. Without spin–orbit coupling, and on a rough k-mesh, the gap is about 4.0 eV.", "The spins come out lying in the plane at right angles to c. Along c they cost 0.0366 meV per magnetic atom more, so K = −0.067 MJ/m³. K is less than semilocal functionals usually miss by in an insulator, so which direction is easier isn't settled.", "In meV per magnetic atom, the energy along a less that along c is made of −0.0012 from spin–orbit coupling in second variation and −0.0354 from the dipolar fields between the atoms (without a sample's shape). Half the change in each element's spin–orbit energy is Sr +0.0002, Mn −0.0049, F +0.0032. That splits what two elements cause together equally between them, and would add up to the first part if second order were exact.", "Orbital moments projected on orthogonalised (Löwdin) atomic orbitals are all under 0.002 μB.", "The dipolar part is summed over the spin density of the run without spin–orbit coupling. It leaves out each atom's field on itself, taking an atom to be all the points that lie nearest to it. With touching spheres as the atoms, it would be −0.0298 meV per magnetic atom, in place of −0.0354.", "In its projected form, r²SCAN sees the spin density only along the direction that is being tested, so a tilt of the spins away from that direction has no exchange field.", "The finest k-mesh has 512 points, with a smearing of 0.05 eV. The directions are compared by their free energies at that smearing. The PAW data and the cutoff, of 627 eV, are the defaults of the DFT code."]}, "run_times": {"this_property": ["r²SCAN single point (12 atoms, 4×4×4 k-mesh, spin-polarised): 42 s on 4 vCPUs (Intel Xeon).", "NumPy and SciPy, dipolar sum over the spin density: 19 s on 4 vCPUs (Intel Xeon).", "r²SCAN single point with force-theorem magnetic anisotropy, continued from the converged state (12 atoms, 4×4×4 k-mesh, 8×8×8 k-mesh for the non-self-consistent bands, spin-polarised): 4.5 min on 4 vCPUs (Intel Xeon).", "Together these used 22 vCPU-minutes."]}}